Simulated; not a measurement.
{"film": "amorphous In–Ga oxide (In:Ga = 1:2)", "defect": "an oxygen vacancy", "method": "Plane-wave PAW DFT in VASP 6.6.1, with the potentials In_d, Ga_d_GW, Zn, O and H, at 450 eV, in a periodic amorphous cell of about 72 metal atoms, made self-consistent at the one k-point (¼, ¼, ¼). Each run begins with a rough one in PBEsol, which in a charged cell gives a BRMIX warning, as it starts from neutral atoms. Every run is a single point at a structure that r²SCAN relaxed in our DFT code, in a cell that a learned potential had quenched. A defect's structure is a minimum from a search about one site. It needn't be the lowest there, nor its charge the stable one. The cell has one defect for about 100 O, and a uniform background cancels any charge. Its O are matched to the perfect film's by the least movement, which also names any vacant site, and a distance from the defect is from the nearest of that site and its H. r²SCAN and LAK are meta-GGAs, and HSE06 is a screened hybrid. A shift is a core electron's binding energy, as XPS sees it, less its element's mean in the perfect cell. An initial-state shift has no hole, and is that of the depth of r²SCAN's 1s level, for the metals too. A shift with the hole comes from the cost in total energy of taking an electron from one atom's O 1s, In 3d, Ga 2p or Zn 2p shell and out of the cell, while the valence electrons relax, without spin, and the atoms and the other core electrons are held. That cost less the 1s level's depth is set against its mean over eight O, or two atoms of that metal, drawn at random from the perfect cell, and the difference is added to the initial-state shift. A defect's cell is aligned with the perfect one on the levels of the half of the atoms that lie furthest from the defect. The atoms described are any hydroxyl's O, the nearest metal to any H on metal and, where electrons are trapped, the nearby metal or pair of metals whose spheres gain most s electrons in r²SCAN. Beside an H, those must also match the metals that hold the electrons in our DFT code. If that leaves no O or no metal, the most changed one is added, which is that within 4 Å whose 1s level the defect moves most, up or down. In, Ga and Zn count as bonded to O within 2.65, 2.35 and 2.5 Å, and to H within 2.45, 2.2 and 2.25, and H to O within 1.3.", "film's_making": "The film is modelled by 8 cubic, periodic and stoichiometric cells of 180 atoms, with no surface and no hydrogen of their own. A learned potential cooled each from a melt, at 10 K/ps from 1,900 to 700 K, at no pressure. r²SCAN relaxed the cells to zero pressure, though a cube keeps a shear stress of about 1 GPa, and aged them: it put a vacancy (neutral, and +2) or a proton at each O, or a hydride beside each metal atom, relaxed, undid that and relaxed again, and kept any form that was over 0.04 eV lower with no O–O or metal–metal bond. A wider search can still find lower ones. A sputtered or ALD film isn't made so, and its structure may differ.", "known_errors": "An initial-state shift can have the wrong sign beside a defect: in our first 450 or so defects, r²SCAN's hole added 0.4 to 1.0 eV at a hydroxyl, and took 0.3 to 1.0 eV from a metal with trapped electrons, 0.2 ± 0.1 from a hydride's metal and 0.1 ± 0.2 from an O beside a vacancy. Beside a charged defect that was alone, with no free carriers, the shifts would be roughly 0.2 eV higher for each positive charge and lower for each negative one, which can be 100% of them, and that isn't added. The few drawn atoms leave the zero of the shifts with a hole unsure by about 0.04 eV, or 8% of a shift of 0.5 eV. In five defects' cells, a cutoff of 600 eV or four k-points moved r²SCAN's shifts by at most 0.01 eV, or 2% of their mean size. Between gases, such shifts were within about 5% of those of PySCF with all electrons, though each metal had only two or three gases. No larger cell was tried, and no second code has repeated a film.", "lab_check": "Against hydroxyls' measured O 1s shifts in eight crystalline hydroxides and oxyhydroxides, r²SCAN's were 14% (0.16 eV) off on average, mostly too small, which passes our bar of 25%. LAK's and HSE06's were 12% off. In amorphous InGaZnO₄, ZnGa₂O₄ and ZnAl₂O₄, seven separations of O 1s from a metal's line, less the same in that metal's own oxide, were 92% (0.23 eV) off in r²SCAN, which misses that bar, though the sources themselves scatter by 0.1 to 0.3 eV. The shifts of metal–metal bonds in GaSe and InSe had the right sign and were 33% too small, but are too few for a test. No shift at a vacancy or a hydride was checked.", "series": "XPS shifts: oxygen vacancies in amorphous In–Ga oxide (In:Ga = 1:2)", "cell": {"name": "cell 4, site 116", "atoms_with_no_defect": "In24 Ga48 O108", "side_Å": 13.1, "film's_density_g/cm³": 5.82}, "charge": "0", "metals_about_the_vacant_site_in_the_perfect_film": "InGa2", "atoms_within_4_Å_of_the_defect_or_described_below,_by_their_numbers_in_this_cell,_xyz_in_Å": "the vacant site: 0.00 0.00 0.00; Ga 69: 0.96 1.17 0.05; In 22: -0.70 0.02 -1.74; O 136: 1.61 0.29 1.69; Ga 24: 0.41 -1.00 2.14; O 79: -0.15 -2.37 1.01; O 127: 2.55 1.12 -0.98; O 175: 0.70 2.86 0.73; O 102: -2.67 -1.58 -0.05; O 167: -1.18 -0.50 2.85; In 18: 0.75 -2.98 -0.76; O 109: 0.45 1.63 -2.77; O 95: 2.64 -1.91 0.04; O 157: -0.91 -2.41 -2.03; O 170: 1.95 -0.72 -2.73; O 91: -2.69 0.49 -2.09; Ga 31: 3.29 -0.61 -1.22; In 3: -2.18 -2.35 1.80; O 151: -1.32 3.43 -1.40", "atoms": [{"line": "O 1s of atom 136", "is": "the most changed O within 4 Å", "neighbours_(and_how_many_O_each_metal_has)": "Ga at 1.82 Å (4 O), Ga at 1.96 Å (3 O), In at 2.10 Å (5 O)", "from_the_defect_Å": 2.35, "in_the_perfect_film": "Ga at 1.91 Å (4 O), Ga at 1.91 Å (5 O), In at 2.12 Å (6 O), In at 2.58 Å (6 O)", "moved_from_there_Å": 0.31, "initial-state_shift_in_r²SCAN_eV": 0.56, "of_which_the_change_from_the_perfect_film_eV": 0.45, "shift_with_the_hole_eV": {"r²SCAN": 0.43, "LAK": 0.42, "HSE06": 0.44}}, {"line": "In 3d of atom 22", "is": "a metal with a share of the trapped electrons", "neighbours": "O at 2.08, 2.23, 2.41 and 2.45 Å; nearest metal Ga at 2.70 Å", "from_the_defect_Å": 1.87, "in_the_perfect_film": "O at 2.05, 2.09, 2.14, 2.25 and 2.25 Å; nearest metal Ga at 3.04 Å", "moved_from_there_Å": 0.26, "s_electrons_gained_in_r²SCAN": 0.15, "initial-state_shift_in_r²SCAN_eV": 0.43, "of_which_the_change_from_the_perfect_film_eV": 0.19, "shift_with_the_hole_eV": {"r²SCAN": -0.06, "LAK": -0.03, "HSE06": -0.1}}, {"line": "Ga 2p of atom 69", "is": "a metal with a share of the trapped electrons", "neighbours": "O at 1.85, 1.90 and 1.96 Å; nearest metal In at 2.70 Å", "from_the_defect_Å": 1.51, "in_the_perfect_film": "O at 1.81, 1.84, 1.86 and 1.91 Å; nearest metal Ga at 2.78 Å", "moved_from_there_Å": 0.38, "s_electrons_gained_in_r²SCAN": 0.07, "initial-state_shift_in_r²SCAN_eV": 0.17, "of_which_the_change_from_the_perfect_film_eV": 0.27, "shift_with_the_hole_eV": {"r²SCAN": -0.4, "LAK": -0.43, "HSE06": -0.4}}], "other_atoms_within_4_Å": {"columns": "the atom (and its neighbours), its distance from the defect in Å, its initial-state shift in r²SCAN, and the change in that from the perfect film, in eV", "rows": ["Ga 24 (4 O, was 5 O) 2.40 -0.04 0.01", "O 79 (In3Ga) 2.58 0.09 0.06", "O 127 (Ga3) 2.96 -0.20 -0.27", "O 175 (Ga3) 3.04 -0.28 -0.13", "O 102 (In3) 3.11 -0.61 -0.09", "O 167 (In2Ga) 3.12 -0.33 -0.07", "In 18 (5 O) 3.17 0.52 -0.01", "O 109 (InGa2) 3.24 -0.38 -0.39", "O 95 (In2Ga2) 3.26 0.60 0.05", "O 157 (In3Ga) 3.28 0.55 -0.19", "O 170 (Ga3) 3.43 0.54 -0.01", "O 91 (In2Ga) 3.44 -0.19 -0.09", "Ga 31 (5 O) 3.56 0.24 0.02", "In 3 (6 O, was 5 O) 3.68 -0.15 -0.08", "O 151 (Ga3) 3.93 0.19 -0.01"]}, "initial-state_shifts_in_r²SCAN_of_the_cell's_107_O": {"mean_change_from_the_perfect_film_of_the_12_within_4_Å_eV": -0.06, "greatest_eV": {"here": 0.92, "at_the_same_sites_in_the_perfect_film": 0.87}, "number_over_+0.8_eV": {"here": 1, "at_the_same_sites_in_the_perfect_film": 2}}, "mean_seconds_for_one_hole_on_16_vCPUs,_with_the_last_two_starting_from_r²SCAN's_orbitals": {"the start in PBEsol": 275, "r²SCAN": 427, "LAK": 593, "HSE06": 2695}, "run_times": ["r²SCAN ground state, with core levels and field gradients, in VASP, 2 runs (179 to 180 atoms): 510 to 738 s each on 16 vCPUs (AMD EPYC, Intel Xeon).", "single points with a core hole in r²SCAN, then LAK, then HSE06, in VASP, 3 runs (179 atoms): 3,056 to 5,181 s each on 16 vCPUs (AMD EPYC, Intel Xeon).", "LAK ground state, with core levels and field gradients, in VASP (179 atoms): 946 s on 16 vCPUs (AMD EPYC).", "HSE06 ground state, with core levels and field gradients, in VASP (179 atoms): 3,592 s on 16 vCPUs (AMD EPYC)."]}